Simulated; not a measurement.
{"formula": "Zr2FeNiIr2Al2", "space_group": "P-4m2", "property": "orbital make-up of the electronic states", "method": {"name": "r²SCAN, with Löwdin's projections of the states", "program": "our DFT code", "known_error": "In our tests on 61 crystals, our DFT code and VASP agreed within 0.05 eV on a centre and 1 point on a share nine times in ten, but another choice of orbitals often changes a share by 10 to 60% of itself, and typically moves a centre by 0.1 eV, or by 0.3 for an early metal's d and 0.7 for a metal's p."}, "notes": ["Our DFT code projects the states on free atoms' orbitals, made orthogonal by Löwdin's method, and our own script averages over energy, so counts and shares are approximate.", "A shell's centre is the mean energy of the middle 80% of its filled states, over all its element's atoms, and its marks are the means around their 10% and 90% points. Its count includes its share of the bonds, so a formally empty shell has one too.", "Energies are from the Fermi level, and states are counted down to −12 eV, or −17 for Zr 4d and Al 3p. A shell may have gaps between its marks, so its centre is a mean and needn't be a level. Weight in a distant band can pull a mark far out, and the centre too.", "Densities of states are of both spins, and are converged to about 5%, except beside narrow peaks and in dips. Those at the Fermi level are averaged over about 0.1 eV, so beside a steep edge they take in its tail.", "The rest of the states lies in shells that aren't named, such as most elements' outer s, or in no orbital, as between the atoms. Most metals' empty p shells aren't projected on, so their neighbours' counts and shares take in part of that weight.", "These states are calculated without spin–orbit coupling, which would split Ir 5d.", "The remaining notes are on the crystal's structure and ground state.", "r²SCAN puts the magnetic metals Cr, Fe and Co too low in energy beside many of their compounds, so one that has been made can seem unstable, most of all where that element is among its competing phases.", "r²SCAN can give a metal moments that are too large, or that the real one lacks, and can choose the wrong order."], "structure": {"cell": {"a": 4.424, "c": 6.171}, "sites": [["Zr", "2g", 0, 0.5, 0.25], ["Fe", "1a", 0, 0, 0], ["Ni", "1c", 0.5, 0.5, 0.5], ["Ir", "1b", 0.5, 0.5, 0], ["Ir", "1d", 0, 0, 0.5], ["Al", "2g", 0, 0.5, 0.7536]], "relaxed_in": "r²SCAN", "starting_structure": "a calculated one from the Open Quantum Materials Database"}, "values": {"filled_shells": {"Zr 4d": {"electrons_per_atom": 3.1, "centre_eV": -3.15, "lower_mark_eV": -5.8, "upper_mark_eV": -0.8}, "Fe 3d": {"electrons_per_atom": 6.9, "centre_eV": -1.65, "lower_mark_eV": -3.6, "upper_mark_eV": -0.5}, "Ni 3d": {"electrons_per_atom": 8.9, "centre_eV": -2.01, "lower_mark_eV": -3.4, "upper_mark_eV": -0.9}, "Ir 5d": {"electrons_per_atom": 8.0, "centre_eV": -3.39, "lower_mark_eV": -5.0, "upper_mark_eV": -1.6}, "Al 3p": {"electrons_per_atom": 2.4, "centre_eV": -3.64, "lower_mark_eV": -6.0, "upper_mark_eV": -0.9}}, "states_at_the_fermi_level_per_eV_per_atom": 0.41, "mean_states_per_eV_per_atom_in_ranges_from_the_fermi_level": {"−1.5 to 0 eV": 0.72, "−0.3 to 0 eV": 0.54, "0 to 0.3 eV": 0.43, "0 to 1.5 eV": 0.38}, "shares_at_the_fermi_level_percent": {"Fe 3d": 21, "Ni 3d": 20, "Ir 5d": 18, "Zr 4d": 18, "Al 3p": 13, "the rest": 10}, "states_at_the_fermi_level_per_eV_per_atom_of_its_element": {"Zr 4d": 0.29, "Fe 3d": 0.68, "Ni 3d": 0.66, "Ir 5d": 0.3, "Al 3p": 0.22}}, "ground_state": {"method": "r²SCAN", "program": "our DFT code", "energy_above_hull_meV_per_atom": 67, "magnetic_order": "antiferromagnetic"}, "notes_on_the_results": {"notes": ["Within 1.5 eV of the Fermi level the density of states, per eV and atom and averaged over about 0.1 eV, is highest (1.38) at −0.65 eV. It stays above half of that from −0.78 to −0.48 eV. Within 1.5 eV of the Fermi level it is lowest (0.15) at +1.20 eV."]}, "run_times": {"this_property": ["Our DFT code, r²SCAN single point with density of states, 2 runs (16 atoms, 12×12×12 k-mesh for the density of states, spin-polarised): 86 s (7×7×7 k-mesh) and 1.9 min (10×10×10 k-mesh) on 16 vCPUs (AMD EPYC)."]}}